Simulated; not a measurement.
{"conductor": "WSi2 (C11b)", "space_group": "I4/mmm (139)", "shape": "a free-standing (110) film", "atoms_in_the_bare_cut's_repeat": "W3Si6", "cover_on_the_upper_face": "Cl", "nominal_thickness_nm_at_r²SCAN's_lattice": 0.68, "series": ["The (110) films of WSi2 (C11b), with Cl on the upper face", "Covers on the 0.68 nm (110) film of WSi2 (C11b)"], "about": "The ballistic conductance counts the channels that are open along the current, with the atoms at rest. It's the most that this perfect periodic structure could pass, with ideal contacts, and isn't a resistivity: a real line conducts far less once it's longer than a mean free path, and roughness can scatter its surface's states most.", "method": "Plane-wave PAW DFT in VASP, in r²SCAN, PBEsol and RPBE, at 450 eV, with the datasets Si, Cl and W_sv, about 13 Å of vacuum and no dipole correction. The structure is r²SCAN's, and in PBEsol and RPBE it's scaled evenly to that method's own bulk volume, without being relaxed again. The self-consistent run, which gives the work function, has a Gaussian smearing of 0.06 eV, and k-points that span 60 Å or more. In its fixed potential we took the bands and their slopes at 208 k-points in r²SCAN. Our own script then continued each level linearly across its cell of that mesh, found the chemical potential at 300 K, and averaged the number of open channels over the electrons' energies. The bulk's values are calculated likewise, along the same direction. The nominal thickness is that of a layer that holds the conductor's atoms at the bulk's mean volume for an atom. The adsorption energy is over the bare film and half of a molecule of Cl2, at 0 K and with no zero-point energy, so a negative one binds. 1 fΩ m² is 10⁻¹⁵ Ω m², and one quantum is 77.5 µS.", "structure_found_by": "It's a flat cut through the crystal. It keeps r²SCAN's bulk lattice along its plane, in the shortest repeat. PBEsol relaxed all its atoms, both as cut and from a shaken start with no symmetry. The shaken one ended no lower, to within 5 meV, so r²SCAN then relaxed the other. Longer repeats and other packings weren't searched, so it needn't be the lowest form, and a real film might reconstruct or break up. One Cl atom in each repeat was then set on the upper face at 6 places in turn, and the whole film was shaken and relaxed in PBEsol. Those ended up to 0.18 eV apart, and r²SCAN relaxed the lowest, in any symmetry that it nearly had and that cost it no energy. It did the same for the next that was over 0.02 eV higher, and this is the lower of the two. Other coverages, other orders and starts beneath the face weren't tried. The cover has one atom in each repeat of the bare film, or 5.6 per nm². It's perfectly ordered, so it changes the bands but scatters nothing. Its atoms lie 4.5 Å apart, in rows that are 3.9 Å apart and run at 0° to [1-1-1] and 60° to [1-10]. r²SCAN's relaxation has 0.1 eV of smearing, and k-points that span 40 Å or more. With those it also tried a start with parallel moments and one with mixed signs. The cell is 0.018 eV lower with moments, so it was relaxed again with them, and the other methods start from those. Each method's final run also started from larger moments, whose state is taken, with no further relaxation, if it's over 3 meV lower. Another magnetic order may be lower still.", "tests": "Our sums gave free electrons' exact conductance within 1% in one, two and three dimensions, but they can miscount at a node or a small gap, usually upwards, unless the mesh there is very fine. Several metals' bulk conductances are within about 1% of those that a second code, our DFT code, gave by another method, and CoSi's and CuAl2's within 3%. A finer mesh moved most tested bulks' by at most about 1%. In seven films, of Cu, Ru, Mo, NiAl, MoP, CoSi and NbAs, a cutoff of 600 eV, 5 Å more vacuum, denser k-points or a finer mesh for the bands moved r²SCAN's conductance by at most 1.1%, its excess energy by 0.4% and its work function by 0.03 eV (0.7%). ", "lab_check": "The conductance hasn't been checked against measurements. The work functions missed our check, on 24 clean faces of ten elements, in films of 1.5 nm or more, against Derry, Kern and Worth's recommended values (as arXiv:1902.07811 quotes them). On average r²SCAN's were 0.28 eV (5.9%) off, PBEsol's 0.20 eV (4.2%) and RPBE's 0.41 eV (8.7%), mostly too low, where our mark was 5%. Their changes between faces were 38 to 43% off, against a mark of 35%, though about 89% had the right sign.", "doubts": ["Some of these results are doubtful; see the notes after them."], "results": {"r²SCAN": {"ballistic_conductance_along": {"[1-1-1]": {"in_quanta_of_2e2_over_h_per_nm_of_width": 4.18, "per_area_of_the_cross_section_per_fOhm_m2": 0.475, "the_bulk's_per_fOhm_m2": 0.152, "over_the_bulk's": 3.12, "over_the_bare_film's": 0.589, "quanta_with_the_chemical_potential_shifted_by_eV": {"-0.2": 4.45, "-0.1": 4.05, "+0.1": 4.52, "+0.2": 3.89}, "percent_in_the_up_spin": 50, "conductivity_over_the_bulk's_if_all_states_had_one_lifetime": 1.52}, "[1-10]": {"in_quanta_of_2e2_over_h_per_nm_of_width": 4.55, "per_area_of_the_cross_section_per_fOhm_m2": 0.517, "the_bulk's_per_fOhm_m2": 0.131, "over_the_bulk's": 3.94, "over_the_bare_film's": 0.65, "quanta_with_the_chemical_potential_shifted_by_eV": {"-0.2": 3.85, "-0.1": 4.19, "+0.1": 5.15, "+0.2": 4.44}, "percent_in_the_up_spin": 51, "conductivity_over_the_bulk's_if_all_states_had_one_lifetime": 2.19}}, "density_of_states_at_the_chemical_potential_per_eV_and_atom_of_the_conductor": 0.483, "the_bulk's_density_of_states": 0.0638, "mean_of_the_two_faces'_work_functions_eV": 5.1, "adsorption_energy_eV_per_atom": -2.2, "moments_in_the_atoms'_spheres_muB": {"least": 0.0, "most": 0.35, "sum": 0.58}}, "PBEsol": {"lengths_scaled_by": 0.9988, "ballistic_conductance_along": {"[1-1-1]": {"in_quanta_of_2e2_over_h_per_nm_of_width": 5.78, "per_area_of_the_cross_section_per_fOhm_m2": 0.658, "the_bulk's_per_fOhm_m2": 0.168, "over_the_bulk's": 3.92, "over_the_bare_film's": 0.783, "quanta_with_the_chemical_potential_shifted_by_eV": {"-0.2": 3.54, "-0.1": 5.41, "+0.1": 4.55, "+0.2": 3.97}, "percent_in_the_up_spin": 48, "conductivity_over_the_bulk's_if_all_states_had_one_lifetime": 1.66}, "[1-10]": {"in_quanta_of_2e2_over_h_per_nm_of_width": 5.43, "per_area_of_the_cross_section_per_fOhm_m2": 0.618, "the_bulk's_per_fOhm_m2": 0.138, "over_the_bulk's": 4.5, "over_the_bare_film's": 0.741, "quanta_with_the_chemical_potential_shifted_by_eV": {"-0.2": 3.41, "-0.1": 4.81, "+0.1": 4.77, "+0.2": 4.63}, "percent_in_the_up_spin": 49, "conductivity_over_the_bulk's_if_all_states_had_one_lifetime": 2.1}}, "density_of_states_at_the_chemical_potential_per_eV_and_atom_of_the_conductor": 0.97, "the_bulk's_density_of_states": 0.073, "mean_of_the_two_faces'_work_functions_eV": 5.11, "adsorption_energy_eV_per_atom": -2.11, "moments_in_the_atoms'_spheres_muB": {"least": 0.0, "most": 0.16, "sum": 0.28}}, "RPBE": {"lengths_scaled_by": 1.0097, "ballistic_conductance_along": {"[1-1-1]": {"in_quanta_of_2e2_over_h_per_nm_of_width": 4.93, "per_area_of_the_cross_section_per_fOhm_m2": 0.555, "the_bulk's_per_fOhm_m2": 0.159, "over_the_bulk's": 3.48, "over_the_bare_film's": 0.674, "quanta_with_the_chemical_potential_shifted_by_eV": {"-0.2": 3.67, "-0.1": 5.29, "+0.1": 4.57, "+0.2": 3.8}, "percent_in_the_up_spin": 48, "conductivity_over_the_bulk's_if_all_states_had_one_lifetime": 1.53}, "[1-10]": {"in_quanta_of_2e2_over_h_per_nm_of_width": 4.89, "per_area_of_the_cross_section_per_fOhm_m2": 0.551, "the_bulk's_per_fOhm_m2": 0.133, "over_the_bulk's": 4.15, "over_the_bare_film's": 0.669, "quanta_with_the_chemical_potential_shifted_by_eV": {"-0.2": 3.24, "-0.1": 4.66, "+0.1": 4.92, "+0.2": 4.23}, "percent_in_the_up_spin": 49, "conductivity_over_the_bulk's_if_all_states_had_one_lifetime": 2.02}}, "density_of_states_at_the_chemical_potential_per_eV_and_atom_of_the_conductor": 0.741, "the_bulk's_density_of_states": 0.0739, "mean_of_the_two_faces'_work_functions_eV": 4.99, "adsorption_energy_eV_per_atom": -1.85, "moments_in_the_atoms'_spheres_muB": {"least": 0.0, "most": 0.25, "sum": 0.44}}, "PBEsol+SOC": {"no_result": "It's magnetic in PBEsol, and we added spin–orbit coupling only where there are no moments."}}, "agreement_on_the_conductance_per_area": {"[1-1-1]": {"range_across_methods_as_percent_of_their_mean": 32, "it_is": "above the bulk's in every method"}, "[1-10]": {"range_across_methods_as_percent_of_their_mean": 18, "it_is": "above the bulk's in every method"}}, "inside_the_film": {"about": "In r²SCAN. The shares of the conductance along [1-1-1] weigh each state by its projections on the atoms' spheres, which favour d orbitals.", "layers": 3, "spacings_of_the_top_layers_in_the_bulk_and_here_A": [[2.273, 2.27], [2.273, 2.264]], "the_cover": {"atoms_per_nm2": 5.6, "height_over_the_conductor's_highest_atom_A": 2.35, "bonds_within_1.25_times_its_shortest_A": {"W": [2.35]}, "percent_of_the_conductance": 6.5}, "percent_of_the_conductance_by_layer_from_the_top": [["WSi2", 34.7], ["WSi2", 10.5], ["WSi2", 48.3]]}, "structure_in_r²SCAN": {"repeat_A": [[4.5148, 0.0, 0.0], [2.227, 3.9273, 0.0]], "currents'_directions": {"[1-1-1]": [1.0, 0.0, 0.0], "[1-10]": [0.503, -0.864, 0.0]}, "atoms_A": [["Si", 4.552, 2.477, 7.346], ["Si", 2.364, 1.202, 7.346], ["W", 0.087, -0.124, 7.502], ["Si", 1.193, 0.52, 9.644], ["Si", 5.722, 3.159, 9.644], ["W", 3.458, 1.839, 9.698], ["Si", 4.557, 2.48, 11.905], ["Si", 2.358, 1.199, 11.905], ["W", 0.087, -0.124, 11.985], ["Cl", 2.314, 3.803, 14.335]], "their_moments_muB": [0.0, 0.0, 0.07, 0.0, 0.0, 0.08, 0.0, 0.0, 0.33, 0.06]}, "notes_on_the_results": {"doubts": ["It has moments in r²SCAN, unlike the bulk in these runs. r²SCAN tends to overestimate a metal's moments, so they may be too large or spurious."]}, "run_times": ["r²SCAN relaxation of a bulk crystal, in VASP, 2 runs (3 atoms): 59 to 133 s each on 16 vCPUs (AMD EPYC, Intel Xeon).", "r²SCAN bands of a bulk crystal, in VASP (3 atoms): 1,541 s on 32 vCPUs (Intel Xeon).", "PBEsol relaxation of a bulk crystal, in VASP, 2 runs (3 atoms): 16 to 63 s each on 16 vCPUs (AMD EPYC, Intel Xeon).", "PBEsol bands of a bulk crystal, in VASP (3 atoms): 377 s on 32 vCPUs (Intel Xeon).", "RPBE relaxation of a bulk crystal, in VASP, 2 runs (3 atoms): 25 to 100 s each on 16 vCPUs (AMD EPYC, Intel Xeon).", "RPBE bands of a bulk crystal, in VASP (3 atoms): 729 s on 32 vCPUs (AMD EPYC).", "PBEsol bands with spin–orbit coupling of a bulk crystal, in VASP (3 atoms): 2,118 s on 32 vCPUs (Intel Xeon).", "PBEsol relaxation of a film, in VASP, 10 runs (9 to 10 atoms): 57 to 1,581 s each on 16 vCPUs (AMD EPYC, Intel Xeon).", "r²SCAN relaxation of a film, in VASP, 5 runs (9 to 10 atoms): 307 to 939 s each on 16 vCPUs (AMD EPYC, Intel Xeon).", "r²SCAN single point of a film, in VASP, 8 runs (9 to 10 atoms): 175 to 648 s each on 16 vCPUs (AMD EPYC, Intel Xeon).", "r²SCAN bands of a film, in VASP, 2 runs (9 to 10 atoms): 1,323 to 3,391 s each on 16 vCPUs (AMD EPYC, Intel Xeon).", "r²SCAN single point of a bulk crystal, in VASP (3 atoms): 194 s on 16 vCPUs (AMD EPYC).", "PBEsol bands of a film, in VASP, 2 runs (9 to 10 atoms): 392 to 898 s each on 16 vCPUs (AMD EPYC, Intel Xeon).", "PBEsol single point of a bulk crystal, in VASP (3 atoms): 129 s on 16 vCPUs (Intel Xeon).", "RPBE bands of a film, in VASP, 2 runs (9 to 10 atoms): 369 to 1,542 s each on 16 vCPUs (Intel Xeon).", "RPBE single point of a bulk crystal, in VASP (3 atoms): 82 s on 16 vCPUs (Intel Xeon).", "PBEsol bands with spin–orbit coupling of a film, in VASP (9 atoms): 1,602 s on 16 vCPUs (AMD EPYC).", "r²SCAN relaxation of a molecule, in VASP, 2 runs (2 atoms): 20 to 36 s each on 16 vCPUs (Intel Xeon).", "r²SCAN single point of a molecule, in VASP (2 atoms): 18 s on 16 vCPUs (AMD EPYC).", "PBEsol single point of a film, in VASP, 2 runs (9 to 10 atoms): 73 to 325 s each on 16 vCPUs (AMD EPYC, Intel Xeon).", "PBEsol relaxation of a molecule, in VASP, 2 runs (2 atoms): 10 to 11 s each on 16 vCPUs (Intel Xeon).", "PBEsol single point of a molecule, in VASP (2 atoms): 6 s on 16 vCPUs (Intel Xeon).", "RPBE single point of a film, in VASP, 2 runs (9 to 10 atoms): 96 to 347 s each on 16 vCPUs (AMD EPYC).", "RPBE relaxation of a molecule, in VASP, 2 runs (2 atoms): 8 to 14 s each on 16 vCPUs (AMD EPYC).", "RPBE single point of a molecule, in VASP (2 atoms): 9 s on 16 vCPUs (AMD EPYC)."]}